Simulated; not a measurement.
{"formula": "Sr2PdSi3", "space_group": "Fmmm", "property": "optical response and colour of a metal", "method": {"name": "r²SCAN", "program": "dft", "known_error": "In our tests on 21 metals, its reflectance near 633 nm missed the measured one by 4 percentage points in the median, but by 19 to 28 in copper, TiN and AuAl₂, and in an earlier test by 38 in VN."}, "notes": ["The spectrum is that of independent particles, without local fields or spin–orbit coupling. The free electrons' damping isn't calculated, but taken as 0.1 eV. The transitions between bands are smeared by 0.1 eV, and their lifetimes, which would smooth peaks and dips, are left out.", "A reflectance is a flat surface's at normal incidence, and the colour is that of its mirror reflection in daylight. They and ε are means over polarisations. The film is free-standing and has that mean ε, and the sunlight is AM1.5G. The sphere is far smaller than the wavelength, and a value for a range is a mean over photon energy. The dip is the lowest clear local minimum from 390 to 750 nm, and its place is only rough.", "The lowest plasmon is taken as the first energy at which ε₁ rises through zero with an ε₂ under 2, or under 5 if that zero is sharp. The strongest peak of energy loss can lie far higher. Over 8 eV ε₁ often grazes zero, so the plasmon can be many eV wide, and another zero could have counted. Its energy hasn't been tested against measurement."], "values": {"unscreened_plasma_energy_of_free_electrons_eV": 3.04, "least_unscreened_plasma_energy_over_polarisations_eV": 1.72, "polarisation_of_plasmon_and_onset": "along c", "lowest_plasmon_eV": 12.72, "interband_onset_eV": null, "reflectance_percent": {"450 nm": 34, "550 nm": 34, "633 nm": 40, "650 nm": 41}, "permittivity_at_633_nm": {"ε1": 1.6, "ε2": 10}, "dip_in_reflectance": {"wavelength_nm": 550, "reflectance_percent": 34}, "interband_ε2": {"0.5 eV": 46, "0.75 eV": 25, "1 eV": 11, "1.25 eV": 8.6, "1.5 eV": 12, "2 eV": 9.5, "3 eV": 10, "5 eV": 5.7}, "colour_CIELAB": {"L*": 66, "a*": 4, "b*": 1, "C*": 4}, "sunlight_absorbed_by_an_opaque_piece_percent": 57, "daylight_through_a_10_nm_film_percent": 46, "width_of_hyperbolic_range_eV": 0.0, "absorption_of_a_small_sphere_in_water_um2_per_um3": {"400 to 700 nm": 15, "700 to 1350 nm": 8.3}, "mean_interband_ε2_from_800_to_2500_nm": 18}, "structure": {"cell": {"a": 8.326, "b": 9.253, "c": 14.421}, "sites": [["Sr", "8f", 0.25, 0.25, 0.25], ["Sr", "8h", 0, 0.2466, 0], ["Pd", "8i", 0, 0, 0.1671], ["Si", "8i", 0, 0, 0.3345], ["Si", "16n", 0.2481, 0, 0.4172]], "relaxed_in": "r²SCAN", "starting_structure": "a calculated one from the Alexandria database"}, "ground_state": {"method": "r²SCAN", "program": "dft", "energy_above_hull_meV_per_atom": 0, "magnetic_order": "none"}, "notes_on_the_results": {"notes": ["The free electrons' plasma energy is 3.04 eV (3.4 along a, 1.7 along b and 3.6 along c). The plasmon is given for light polarised along c, where the crystal conducts best. That polarisation's ε₁ first rises through zero at 1.26 eV, but with an ε₂ of 8.4 that is too damped to count as a plasmon. The lowest zero that is sharp, or has little loss, is the plasmon at 12.72 eV.", "Up to 8 eV, the mean ε₂ of the transitions between bands has local peaks of 12 at 1.6 eV and 14 at 3.4 eV. For light polarised along c, the ε₂ of the transitions between bands is already over 1 at 0.3 eV, the lowest energy that is looked at, so no onset is given. A clear window, in which it stays under 1 just above the plasmon, is looked for only where the plasmon lies under 5 eV.", "At 633 nm, by axis, ε is 0.04 + 12i along a, 5.9 + 4.9i along b and −1.3 + 14i along c. Depending on the polarisation, it reflects 45% along a, 25% along b and 49% along c, a contrast of 24 points.", "Between 0.5 and 5 eV, a small sphere of it in water absorbs with its most prominent peak at 1.22 eV, where its cross-section for each volume is 10 μm² per μm³ and ε is −2.6 + 8.0i for the polarisation that absorbs most. By 5 eV that cross-section has risen further, to 81. The sphere's plasmon needs ε₁ near −3.5 and a small ε₂.", "From 3.43 eV to 6.27 eV, ε₁ is negative for one polarisation and positive for another, and that is the widest of several such stretches. But to count as hyperbolic it has to be larger in size than ε₂ in both, and no such range is 0.05 eV wide. Within that stretch it comes nearest at 4.68 eV, where ε is −3.8 + 6.8i along a, 2.9 + 6.3i along b and −3.7 + 6.6i along c."]}, "run_times": {"this_property": ["r²SCAN single point with independent-particle optics (12 atoms, 243 k-points, 159 bands, k·p interpolation between the k-points): 2.3 min on 4 vCPUs (AMD EPYC)."]}}